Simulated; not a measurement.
{"formula": "C8H10BrN3O2", "space_group": "Cc", "property": "electric field gradients and quadrupole couplings", "method": {"name": "r²SCAN+rVV10", "program": "dft", "known_error": "In our tests on 74 crystals, 83 quadrupole couplings of various elements lay typically 10% from the measured ones, and within 25% four times in five, though small ones can be far off."}, "notes": ["The gradients are for atoms at rest. Vzz is the tensor's principal value of largest size. A coupling is the size of eQVzz/h, for the isotope's tabulated quadrupole moment Q (Stone, IAEA, INDC(NDS)-0833, 2021). A site's number counts its element's sites in the structure's order.", "Our tests had no ²H, and no ¹⁴N in a molecule. Where water or a CH₃, NH₃ or NH₄ group turns, a measured coupling is an average, and can be far smaller.", "The remaining notes are on the crystal's structure and ground state.", "In a crystal of molecules, the gap in r²SCAN+rVV10 was typically 35 to 45% narrower than by G₀W₀ in our tests."], "structure": {"cell": {"a": 5.008, "b": 28.739, "c": 6.796, "beta": 110.17}, "sites": [["C", "4a", 0, 0.0145, 0], ["C", "4a", 0.0194, 0.1913, 0.9955], ["C", "4a", 0.1848, 0.1726, 0.8871], ["C", "4a", 0.2417, 0.1255, 0.9016], ["C", "4a", 0.2404, 0.05, 0.0601], ["C", "4a", 0.4114, 0.3382, 0.612], ["C", "4a", 0.4473, 0.2579, 0.4902], ["C", "4a", 0.4807, 0.3847, 0.626], ["H", "4a", 0.109, 0.3065, 0.9818], ["H", "4a", 0.2659, 0.1937, 0.7878], ["H", "4a", 0.3037, 0.0375, 0.5864], ["H", "4a", 0.2812, 0.325, 0.6974], ["H", "4a", 0.3384, 0.2607, 0.9778], ["H", "4a", 0.3696, 0.1093, 0.8203], ["H", "4a", 0.3622, 0.0469, 0.228], ["H", "4a", 0.3875, 0.0429, 0.9775], ["H", "4a", 0.4127, 0.4087, 0.7213], ["H", "4a", 0.449, 0.4445, 0.021], ["O", "4a", 0.2164, 0.2458, 0.5021], ["O", "4a", 0.2476, 0.4746, 0.4296], ["N", "4a", 0.0936, 0.0294, 0.5351], ["N", "4a", 0.144, 0.2716, 0.9751], ["N", "4a", 0.1446, 0.0981, 0.0224], ["Br", "4a", 0.1025, 0.3878, 0.0173]], "relaxed_in": "r²SCAN+rVV10", "starting_structure": "a measured one from the Crystallography Open Database"}, "values": {"sites": {"C1": {"Vzz_1e21_V_per_m2": 3.59, "asymmetry": 0.26}, "C2": {"Vzz_1e21_V_per_m2": 3.57, "asymmetry": 0.24}, "C3": {"Vzz_1e21_V_per_m2": 3.13, "asymmetry": 0.24}, "C4": {"Vzz_1e21_V_per_m2": -3.58, "asymmetry": 0.67}, "C5": {"Vzz_1e21_V_per_m2": 3.95, "asymmetry": 0.36}, "C6": {"Vzz_1e21_V_per_m2": 3.23, "asymmetry": 0.19}, "C7": {"Vzz_1e21_V_per_m2": 3.43, "asymmetry": 0.19}, "C8": {"Vzz_1e21_V_per_m2": -3.48, "asymmetry": 0.65}, "H1": {"Vzz_1e21_V_per_m2": 3.09, "asymmetry": 0.15, "isotope": "2H", "quadrupole_coupling_size_MHz": 0.214, "highest_NQR_line_MHz": 0.169}, "H2": {"Vzz_1e21_V_per_m2": 2.72, "asymmetry": 0.07, "isotope": "2H", "quadrupole_coupling_size_MHz": 0.188, "highest_NQR_line_MHz": 0.144}, "H3": {"Vzz_1e21_V_per_m2": 3.46, "asymmetry": 0.17, "isotope": "2H", "quadrupole_coupling_size_MHz": 0.239, "highest_NQR_line_MHz": 0.19}, "H4": {"Vzz_1e21_V_per_m2": 2.86, "asymmetry": 0.04, "isotope": "2H", "quadrupole_coupling_size_MHz": 0.198, "highest_NQR_line_MHz": 0.15}, "H5": {"Vzz_1e21_V_per_m2": 3.2, "asymmetry": 0.17, "isotope": "2H", "quadrupole_coupling_size_MHz": 0.221, "highest_NQR_line_MHz": 0.175}, "H6": {"Vzz_1e21_V_per_m2": 2.62, "asymmetry": 0.08, "isotope": "2H", "quadrupole_coupling_size_MHz": 0.181, "highest_NQR_line_MHz": 0.139}, "H7": {"Vzz_1e21_V_per_m2": 2.53, "asymmetry": 0.07, "isotope": "2H", "quadrupole_coupling_size_MHz": 0.175, "highest_NQR_line_MHz": 0.134}, "H8": {"Vzz_1e21_V_per_m2": 2.53, "asymmetry": 0.13, "isotope": "2H", "quadrupole_coupling_size_MHz": 0.175, "highest_NQR_line_MHz": 0.137}, "H9": {"Vzz_1e21_V_per_m2": 2.82, "asymmetry": 0.08, "isotope": "2H", "quadrupole_coupling_size_MHz": 0.195, "highest_NQR_line_MHz": 0.15}, "H10": {"Vzz_1e21_V_per_m2": 3.11, "asymmetry": 0.16, "isotope": "2H", "quadrupole_coupling_size_MHz": 0.215, "highest_NQR_line_MHz": 0.17}, "O1": {"Vzz_1e21_V_per_m2": -14.5, "asymmetry": 0.41, "isotope": "17O", "quadrupole_coupling_size_MHz": 8.95, "highest_NQR_line_MHz": 2.6}, "O2": {"Vzz_1e21_V_per_m2": -14.3, "asymmetry": 0.31, "isotope": "17O", "quadrupole_coupling_size_MHz": 8.85, "highest_NQR_line_MHz": 2.61}, "N1": {"Vzz_1e21_V_per_m2": -7.0, "asymmetry": 0.23, "isotope": "14N", "quadrupole_coupling_size_MHz": 3.46, "highest_NQR_line_MHz": 2.79}, "N2": {"Vzz_1e21_V_per_m2": -5.68, "asymmetry": 0.36, "isotope": "14N", "quadrupole_coupling_size_MHz": 2.81, "highest_NQR_line_MHz": 2.36}, "N3": {"Vzz_1e21_V_per_m2": -2.5, "asymmetry": 0.17, "isotope": "14N", "quadrupole_coupling_size_MHz": 1.24, "highest_NQR_line_MHz": 0.982}, "Br": {"Vzz_1e21_V_per_m2": -4.62, "asymmetry": 0.44, "Vzz_axis": "at 85° to the line to its nearest atom, an H", "isotope": "79Br", "quadrupole_coupling_size_MHz": 34.5, "highest_NQR_line_MHz": 17.8}}}, "ground_state": {"method": "r²SCAN+rVV10", "program": "dft", "energy_above_hull_meV_per_atom": 182, "magnetic_order": "none"}, "notes_on_the_results": {"notes": ["By Löwdin's projections, Br's p orbital along the axis of Vzz holds 1.93 electrons, and the two across it 1.89 each on average. These counts move charge from anions to cations, so they compare only between sites with like neighbours, and to about 0.03 electron. In our tests an imbalance of under 0.2 electron followed the gradient poorly."]}, "run_times": {"this_property": ["r²SCAN+rVV10 single point with electric field gradients (48 atoms, 120 k-points): 37 s on 16 vCPUs (AMD EPYC).", "r²SCAN+rVV10 single point (48 atoms, 120 k-points): 56 s on 16 vCPUs (AMD EPYC).", "Together these used 25 vCPU-minutes."]}}